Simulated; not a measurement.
{"formula": "Ca3PtIn5", "space_group": "P-62m", "property": "optical response and colour of a metal", "method": {"name": "r²SCAN", "program": "dft", "known_error": "In our tests on 21 metals, its reflectance near 633 nm missed the measured one by 4 percentage points in the median, but by 19 to 28 in copper, TiN and AuAl₂, and in an earlier test by 38 in VN."}, "notes": ["The spectrum is that of independent particles, without local fields or spin–orbit coupling. The free electrons' damping isn't calculated, but taken as 0.1 eV. The transitions between bands are smeared by 0.1 eV, and their lifetimes, which would smooth peaks and dips, are left out.", "A reflectance is a flat surface's at normal incidence, and the colour is that of its mirror reflection in daylight. They and ε are means over polarisations. The film is free-standing and has that mean ε, and the sunlight is AM1.5G. The sphere is far smaller than the wavelength, and a value for a range is a mean over photon energy. The dip is the lowest clear local minimum from 390 to 750 nm, and its place is only rough.", "The lowest plasmon is taken as the first energy at which ε₁ rises through zero with an ε₂ under 2, or under 5 if that zero is sharp. The strongest peak of energy loss can lie far higher. Over 8 eV ε₁ often grazes zero, so the plasmon can be many eV wide, and another zero could have counted. Its energy hasn't been tested against measurement."], "values": {"unscreened_plasma_energy_of_free_electrons_eV": 4.01, "least_unscreened_plasma_energy_over_polarisations_eV": 2.92, "polarisation_of_plasmon_and_onset": "along c", "lowest_plasmon_eV": 11.78, "interband_onset_eV": null, "reflectance_percent": {"450 nm": 60, "550 nm": 68, "633 nm": 65, "650 nm": 64}, "permittivity_at_633_nm": {"ε1": -4.2, "ε2": 29}, "dip_in_reflectance": {"wavelength_nm": 400, "reflectance_percent": 48}, "interband_ε2": {"0.5 eV": 43, "0.75 eV": 27, "1 eV": 28, "1.25 eV": 36, "1.5 eV": 32, "2 eV": 29, "3 eV": 9.1, "5 eV": 4.1}, "plasmonic_quality_−ε1/ε2_at_633_nm": 0.14, "colour_CIELAB": {"L*": 86, "a*": -4, "b*": 7, "C*": 8}, "sunlight_absorbed_by_an_opaque_piece_percent": 36, "daylight_through_a_10_nm_film_percent": 19, "width_of_hyperbolic_range_eV": 0.0, "absorption_of_a_small_sphere_in_water_um2_per_um3": {"400 to 700 nm": 19, "700 to 1350 nm": 4.0}, "mean_interband_ε2_from_800_to_2500_nm": 32}, "structure": {"cell": {"a": 7.974, "c": 4.111}, "sites": [["Ca", "3f", 0.3883, 0, 0], ["Pt", "1a", 0, 0, 0], ["In", "2d", "1/3", "2/3", 0.5], ["In", "3g", 0.7573, 0, 0.5]], "relaxed_in": "r²SCAN", "starting_structure": "a calculated one from the Alexandria database"}, "ground_state": {"method": "r²SCAN", "program": "dft", "energy_above_hull_meV_per_atom": 44, "magnetic_order": "none"}, "notes_on_the_results": {"notes": ["The free electrons' plasma energy is 4.01 eV (2.9 across c and 5.6 along c). The plasmon is given for light polarised along c, where the crystal conducts best. That polarisation's ε₁ first rises through zero at 3.02 eV, but with an ε₂ of 6.6 that is too damped to count as a plasmon. The lowest zero that is sharp, or has little loss, is the plasmon at 11.78 eV.", "Up to 8 eV, the mean ε₂ of the transitions between bands has a local peak of 37 at 1.3 eV. For light polarised along c, the ε₂ of the transitions between bands is already over 1 at 0.3 eV, the lowest energy that is looked at, so no onset is given. A clear window, in which it stays under 1 just above the plasmon, is looked for only where the plasmon lies under 5 eV.", "At 633 nm, by axis, ε is 0.42 + 36i across c and −13 + 15i along c. Depending on the polarisation, it reflects 63% across c and 70% along c, a contrast of 8 points by the unrounded values.", "The absorption of a small sphere of it in water has no strong, clear peak between 0.5 and 5 eV, but rises to 121 μm² per μm³ by 5 eV. The sphere's plasmon needs ε₁ near −3.5 and a small ε₂.", "From 0.47 eV to 1.96 eV, ε₁ is negative for one polarisation and positive for another, and that is the widest of several such stretches. But to count as hyperbolic it has to be larger in size than ε₂ in both, and no such range is 0.05 eV wide. Within that stretch it comes nearest at 0.92 eV, where ε is 25 + 30i across c and −33 + 15i along c."]}, "run_times": {"this_property": ["r²SCAN single point with independent-particle optics (9 atoms, 396 k-points, 141 bands, k·p interpolation between the k-points): 2.6 min on 4 vCPUs (AMD EPYC)."]}}